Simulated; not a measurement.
{"formula": "Si", "crystal": "Si", "space_group": "Fd-3m", "property": "how much a point defect lowers the lattice thermal conductivity", "of": {"defect": "Mg on Si's site", "site": "8a (0.125, 0.125, 0.125)", "charge": 1, "unpaired_electrons": 1, "masses_amu": {"Mg": 24.3, "Si": 28.1}, "1e20_per_cm3_as_percent_of_the_atoms": 0.2}, "method": {"programs": "VASP 6.6.1, with our own scripts for the relaxations and force constants", "steps": ["The defect's spin and starting structure were taken from a separate search of ours in VASP, among several structures.", "The aim was to relax it in r²SCAN in supercells of 64 and 216 sites, and in HSE06 and PBEsol in 64, in a uniform background charge, and to take its force constants from moving the nearby atoms by ±0.02 Å, for its scattering of phonons. The runs have a cutoff of 420 eV and one k-point, away from Γ, but for r²SCAN's relaxation in the small supercell, which has 4 symmetric ones."], "sites_in_the_supercells": {"small": 64, "large": 216}}, "no_result": "Relaxed in r²SCAN, in the small supercell with 4 symmetric k-points, its highest filled level lies only 0.05 eV below the lowest empty one of that spin. Its vibrations would then mix those levels, which force constants don't describe.", "structure": {"host": {"cell_in_Å": {"r²SCAN": {"a": 5.44}, "HSE06": {"a": 5.432}, "PBEsol": {"a": 5.436}}, "sites_in_r²SCAN": [["Si", "8a", 0.125, 0.125, 0.125]], "origin_choice": 2, "starting_structure": "a measured one from the Crystallography Open Database"}}, "notes": ["VASP prints its BRMIX warning once in a charged cell's first, rough run, since that starts from neutral atoms' density. That one is harmless."], "run_times": ["r²SCAN relaxation in VASP (64 atoms): 591 s on 32 vCPUs (AMD EPYC)."]}